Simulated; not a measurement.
{"formula": "AlTi2O5", "space_group": "Cmcm", "property": "magnetic ground state among collinear orders", "method": {"name": "r²SCAN+U (U = 1.4 eV on Ti)", "program": "dft", "known_error": "On oxides and halides with a U in our tests, it told rightly whether a magnet has a net moment or is an antiferromagnet in 158 of 184, missed measured ordered moments by 0.3 μB on average, and gave an order to 10 of 11 that really have none."}, "notes": ["The moments are spins alone, and a site's is that within a sphere whose radius is about 0.4 of its atom's shortest bond.", "A U can give moments to a compound with one d electron that really has none, as it does the metal SrVO₃, and VO₂, whose ions really pair."], "caution": "Some of these results are doubtful; see the notes after them.", "structure": {"cell": {"a": 3.714, "b": 9.852, "c": 9.541}, "sites": [["Al", "4c", 0, 0.1889, 0.25], ["Ti", "8f", 0, 0.1312, 0.5737], ["O", "4c", 0, 0.7397, 0.25], ["O", "8f", 0, 0.0558, 0.1165], ["O", "8f", 0, 0.3128, 0.085]], "relaxed_in": "r²SCAN+U (U = 1.4 eV on Ti)", "starting_structure": "a calculated one from the Alexandria database"}, "values": {"magnetic_order": "ferromagnetic", "kind_of_order_is_decided_in_this_method": false, "net_moment_μB_per_formula_unit": 1.0, "magnetisation_T": 0.13, "site_moments_μB": {"Ti": 0.34}, "list_of_orders": [{"order": "parallel spins", "energy_meV_per_magnetic_atom": 0}, {"order": "spins opposed in none of the Ti–Ti pairs at 2.94 Å, all at 3.30 Å and none at 3.71 Å", "energy_meV_per_magnetic_atom": 1.4}, {"order": "spins opposed in none of the Ti–Ti pairs at 2.94 Å, half at 3.30 Å and all at 3.71 Å", "energy_meV_per_magnetic_atom": 1.4}, {"order": "spins opposed in all of the Ti–Ti pairs at 2.94 Å, none at 3.30 Å and none at 3.71 Å", "energy_meV_per_magnetic_atom": 1.9}]}, "ground_state": {"method": "r²SCAN+U", "program": "dft", "energy_above_hull_meV_per_atom": 34}, "notes_on_the_results": {"notes": ["By their coarse meshes of k-points, the list's energies can be several meV off.", "The magnetic order is undecided, since the lowest states are too close to rank with confidence. The values are for one of them. The pairs that O bridges at over 140° are Ti–O–Ti at 3.71 Å (146°).", "This is the lowest state found from 15 collinear starts. The list's distances and energies, per Ti, are from rougher runs with fewer k-points, on the structure relaxed from parallel spins. The list leaves out further states, from +2.2 up.", "The electrons with a U may settle in several states, and this is the lowest that a search found in this cell. A run that starts from free atoms' orbitals, with high parallel spins, ends instead in a metal. Before DFT's relaxation, which may have begun from a structure that a learned potential had relaxed, that lies 10 meV per atom above the lowest state that a search of the orbitals finds."]}}